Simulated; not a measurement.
{"formula": "Ag3InF8", "space_group": "P1", "property": "piezoelectric response", "method": {"name": "PBEsol+U (U = 5 eV on Ag), from the Berry phases and stresses of strained cells, the Born charges and the vibrations at Γ, at 0 K, in its magnetic order", "program": "dft", "known_error": "In our tests of r²SCAN on three crystals like wurtzite, d₃₃ was 2 to 20% from the measured one, and a soft crystal's coefficients, or those whose electrons' and atoms' parts largely cancel, can be much further off; none of those tests was on a magnet or was in PBEsol+U."}, "notes": ["The coefficients are the independent ones of one domain, in Voigt's notation, with x along a and y in the plane of a and b. e is for a held strain, and d for a free crystal. Both change sign in the inverted crystal.", "The remaining notes are on the crystal's structure and ground state.", "r²SCAN can choose the wrong magnetic order, or give one to a crystal that really has none."], "caution": "The crystal's structure or ground state is in some doubt; see the notes after the results.", "structure": {"cell": {"a": 5.51, "b": 6.142, "c": 6.743, "alpha": 88.45, "beta": 87.12, "gamma": 63.69}, "sites": [["Ag", "1a", 0, 0, 0], ["Ag", "1a", 0.0008, 0.4886, 0.2507], ["Ag", "1a", 0.4933, 0.9981, 0.4943], ["In", "1a", 0.9852, 0.5216, 0.7461], ["F", "1a", 0.1884, 0.134, 0.7388], ["F", "1a", 0.2015, 0.1057, 0.2588], ["F", "1a", 0.222, 0.5729, 0.9437], ["F", "1a", 0.2361, 0.4817, 0.491], ["F", "1a", 0.7013, 0.551, 0.553], ["F", "1a", 0.7846, 0.9071, 0.7342], ["F", "1a", 0.7941, 0.4547, 0.0036], ["F", "1a", 0.7974, 0.8773, 0.2523]], "relaxed_in": "r²SCAN", "starting_structure": "a calculated one from the Alexandria database"}, "values": {"largest_longitudinal_e_C_per_m2": 0.14, "largest_longitudinal_d_pC_per_N": 5.7, "largest_shear_d_pC_per_N": 10.2, "size_of_hydrostatic_d_pC_per_N": 1.5, "largest_longitudinal_g_mV_m_per_N": 110, "largest_thickness_coupling_k2_percent": 0.9, "largest_shear_thickness_coupling_k2_percent": 1.0, "largest_clamped_film_e31f_C_per_m2": 0.14, "largest_harvesting_figure_GPa": 0.38, "e_C_per_m2": {"e11": 0.0, "e12": 0.03, "e13": 0.0, "e14": 0.02, "e15": 0.02, "e16": 0.01, "e21": 0.01, "e22": -0.13, "e23": 0.01, "e24": -0.03, "e25": 0.05, "e26": 0.0, "e31": 0.03, "e32": 0.02, "e33": 0.11, "e34": 0.01, "e35": 0.01, "e36": -0.02}, "d_pC_per_N": {"d11": -1.5, "d12": 1.6, "d13": -0.2, "d14": 2.5, "d15": 3.0, "d16": 1.1, "d21": 4.4, "d22": -5.4, "d23": 0.8, "d24": -2.8, "d25": 3.3, "d26": -0.2, "d31": 0.8, "d32": -0.9, "d33": 1.6, "d34": 1.3, "d35": 0.1, "d36": -2.7}}, "ground_state": {"method": "r²SCAN", "program": "dft", "energy_above_hull_meV_per_atom": 78, "magnetic_order": "antiferromagnetic"}, "notes_on_the_results": {"notes": ["In r²SCAN the gap is under 0.3 eV, so the crystal was relaxed again in PBEsol+U, with a U of 5 eV on Ag. These results are for that crystal, and the structure that is given is the one from which it began. The new cell is 4.2% larger, and its gap on the k-mesh is 1.07 eV. Part of any difference from a crystal whose values are in another functional is then the functional's.", "Elastic constants, with the atoms free and no field: C₁₁ = 20.3, C₁₂ = 18.3, C₁₃ = 17.6, C₂₂ = 42.3, C₂₃ = 24.1, C₃₃ = 72.7, C₄₄ = 8.9, C₅₅ = 8.0 and C₆₆ = 8.8 GPa, among others.", "The longitudinal e is largest in size along (x, y, z) = (−0.09, 0.99, 0.10), at −0.14 C/m². Of that, +0.01 comes from the electrons with the atoms held, and −0.15 from the atoms' shifts, to which the vibration at 221 cm⁻¹ (82% F and 10% Ag, by kinetic energy) gives −0.21.", "A plate's most nearly longitudinal thickness vibration has a coupling k² of up to 0.9%, with the plate's normal along (x, y, z) = (0.00, 1.00, 0.07). Along it, the static permittivity with the cell held is 5.7, and the stiffness against stretching is 42 GPa. A shear thickness vibration's k² is up to 1.0%, with the normal along (x, y, z) = (0.24, 0.78, 0.58). Its motion is along (x, y, z) = (−0.12, 0.73, −0.67), with an e of 0.09 C/m² in size and a stiffness at zero field of 14.9 GPa. The static permittivity along that normal is 5.9.", "In a film that its substrate holds in the plane, the transverse coefficient e₃₁,f, which is the charge on its faces for a stretch in the plane, is up to 0.14 C/m² in size, with the film's normal along (x, y, z) = (−0.09, 0.97, 0.21). With that normal, e₃₁,f is +0.14 C/m² for a stretch along (x, y, z) = (0.50, −0.14, 0.85), against +0.05 for one across that. Of the +0.14, −0.06 comes from the electrons with the atoms held, and +0.20 from the atoms' shifts, to which the vibration at 387 cm⁻¹ (85% F and 13% In, by kinetic energy) gives +0.12. The harvesting figure e₃₁,f²/ε is up to 0.38 GPa, with the normal along (x, y, z) = (0.00, 0.98, 0.18), where the film's relative permittivity is 5.8.", "In size, the largest longitudinal d is 5.7 pC/N, along (x, y, z) = (−0.06, 0.98, 0.17). The largest voltage coefficient g of a plate with electrodes on its faces, which is d over the free crystal's permittivity, both along its normal, is 110 mV m/N, along (x, y, z) = (0.00, 0.99, 0.14). The largest shear coefficient of any cut is 10.2 pC/N in size, with the field along (x, y, z) = (−0.61, 0.79, 0.09), and the shear in a plane that contains the field. The hydrostatic coefficient, which is the polarisation that an equal pressure on all sides gives, is 1.5 pC/N in size.", "The remaining notes are on the crystal's structure and ground state.", "The crystal's relaxation began in space group C222 with 12 atoms in the primitive cell, and didn't keep that symmetry.", "Without a U, the gap in r²SCAN of a compound with moments on an open d shell can be several times too narrow."]}, "run_times": {"this_property": ["PBEsol+U single point, 4 runs (24 atoms, spin-polarised): from 24 s (12 k-points, light settings) to 39 s (24 k-points) on 4 vCPUs (Intel Xeon), summing to 2.1 min.", "PBEsol+U single point (24 atoms, 96 k-points, spin-polarised): 67 s on 16 vCPUs (Intel Xeon).", "PBEsol+U search for the lowest filling of the orbitals, 2 runs (24 atoms, 8 k-points, spin-polarised, light settings): 41 to 57 s each on 4 vCPUs (Intel Xeon).", "PBEsol+U relaxation (24 atoms, 60 k-points, spin-polarised, 8 steps): 47 s on 16 vCPUs (AMD EPYC).", "PBEsol+U single point with band energies, 3 runs (24 atoms, 96 k-points, spin-polarised): from 54 s (bands at 91 k-points) to 3.9 min (bands at 68 k-points) on 16 vCPUs, summing to 6.6 min.", "PBEsol+U DFPT Γ-point phonons, permittivity and Born charges with their ground state (24 atoms, 60 k-points, further k-points of its own for the field's response, spin-polarised): 21 min on 16 vCPUs (AMD EPYC).", "PBEsol+U single point with Berry-phase polarisation, 13 runs (24 atoms, 96 k-points, spin-polarised): 34 s to 1.9 min each on 16 vCPUs, summing to 17 min.", "Together these used 13 vCPU-hours."]}}